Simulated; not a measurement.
{"material": "P2₁/m Ta₂Se₃(10-1) on Fm-3m CoSi₂(111)", "family": "joints between two conductors", "design": {"substrate": "CoSi2", "film": "Ta2Se3", "fit": 1}, "method": "One abrupt interface between two stoichiometric slabs in vacuum, at 0 K, with the film strained to the substrate. Indices are on the axes of each space group's standard setting. Each crystal was relaxed beforehand in r²SCAN+rVV10 in VASP. The learned potential PET-MAD ranked its faces and endings, and with D3 chose the arrangement, and but for magnetic metals and some other magnets set the film's thinning and inner displacements and each slab's far face, which DFT holds as they are. r²SCAN+rVV10 in our DFT code (PAW, 480 eV, dipole correction) relaxed up to 6 Å on each side of the interface, and the same atoms of each slab alone, for up to three pairs of endings. The values are those of the pair with the highest work of separation less the cost of its two cuts, which is the potential's less what the bare slabs gain in DFT.", "check_against_measurements": {"summary": "The works were compared with published values for 30 pairs. The 6 pairs of solid elements, whose values rest on estimated surface energies, were 0.27 J/m² off (root mean square), but the 24 of a metal on a carbide, nitride or boride, mostly measured as liquid drops and then raised by 28% (the median by which the solid metals' calculated surface energies exceed their liquids' measured surface tensions), were 1.3 J/m² too high on average, and their differences hardly beat predicting none (1.15 against 1.26 J/m²). The work functions of 41 faces, nearly all of elements, were 0.31 eV off, and 0.11 eV too low on average. Works between other compounds, and the distance, are unchecked. About a fifth of the library was added after this comparison: most of its magnets, ordered alloys and semimetals, every crystal of over 24 atoms, and those with Pr, Nd or a noble gas.", "properties": {"work of separation": {"bar": "missed, with an error in a change of 1.18 J/m², against a bar of 0.45 and 1.44 for predicting no change", "least_change_taken_as_resolved": "1.45 J/m²"}, "contact potential": {"bar": "missed, with an error in a change of 0.41 eV, against a bar of 0.30 and 0.82 for predicting no change", "least_change_taken_as_resolved": "0.45 eV"}}}, "warnings": ["Nothing tests how far the two crystals would react in time, or whether this interface could be grown. Other faces, endings or oxygen contents can give very different values."], "substrate": {"formula": "CoSi2", "space_group": "Fm-3m", "lattice_lengths_A": [5.308, 5.308, 5.308], "face": "(111)", "cells_in_the_ending": 1, "outer_planes_before_relaxing": "Si, Co at 0.8 Å, Si at 1.5 Å", "on_the_relaxed_bare_face": "each element's outermost atom lies at a depth of 0.0 Å for Si and 0.7 Å for Co", "bare_work_function_eV": 5.23}, "film": {"formula": "Ta2Se3", "space_group": "P2_1/m", "lattice_lengths_A": [6.552, 3.415, 9.216], "face": "(10-1)", "cells_in_the_ending": 1, "outer_planes_before_relaxing": "Se₂, Se at 0.5 Å, Ta at 0.8 Å, Ta₂ at 1.8 Å", "on_the_relaxed_bare_face": "each element's outermost atom lies at a depth of 0.0 Å for Se and 1.1 Å for Ta", "note": "The lattice lengths are the unstrained crystal's, and the bare levels the strained film's.", "bare_work_function_eV": 4.6}, "fit": "4 cells of Ta₂Se₃(10-1) on 11 of CoSi₂(111), with [101] along [2-31], in 134.2 Å² and 212 atoms; the film is strained by +2.3% and −3.1% in the plane and +0.5% along its normal", "values": {"work_of_separation_J_per_m2": 0.65, "shortest_distance_across_A": 2.42, "contact_potential_eV": -0.63}, "standard_errors": {}, "definitions": {"work_of_separation_J_per_m2": "The energy to part the interface into two relaxed slabs, with the film still strained.", "shortest_distance_across_A": "The shortest distance between an atom of the substrate and one of the film.", "contact_potential_eV": "The film's work function less the substrate's, on the bare faces that join."}, "search": ["the learned potential PET-MAD, with D3's dispersion, relaxed 32 placings, and has a work of separation of 0.69 J/m² for this one", "CoSi₂ ends, before relaxing and in one cell of its face, in Si, Co at 0.8 Å, Si at 1.5 Å", "Ta₂Se₃ ends, before relaxing and in one cell of its face, in Se₂, Se at 0.5 Å, Ta at 0.8 Å, Ta₂ at 1.8 Å"], "other_endings": [], "bonding": "shortest distance across 2.42 Å (Se–Si, the film's atom first); contacts within 1.17 times their covalent radii and 0.7 Å of both atoms' shortest: Se–Si 5.2 per nm² at 2.42–2.67 Å, Se–Co 0.7 per nm² at 2.68 Å, Ta–Si 2.2 per nm² at 2.84–3.08 Å, Ta–Co 0.7 per nm² at 3.16 Å", "structure": {"cell_A": [[-1.877, 9.751, 0.0], [-13.136, -3.25, 0.0], [0.0, 0.0, 35.84]], "symbols": "Si Co Si Si Co Si Si Co Si Si Co Si Si Co Si Si Co Si Si Co Si Si Co Si Si Co Si Si Co Si Si Co Si Si Co Si Si Co Si Si Co Si Si Co Si Si Co Si Si Co Si Si Co Si Si Co Si Si Co Si Si Co Si Si Co Si Si Co Si Si Co Si Si Co Si Si Co Si Si Co Si Si Co Si Si Co Si Si Co Si Si Co Si Si Co Si Si Co Si Si Co Si Si Co Si Si Co Si Si Co Si Si Co Si Si Co Si Si Co Si Si Co Si Si Co Si Si Co Si Si Co Si Se Se Se Ta Ta Ta Ta Se Se Se Se Se Se Ta Ta Ta Ta Se Se Se Se Se Se Ta Ta Ta Ta Se Se Se Se Se Se Ta Ta Ta Ta Se Se Se Se Se Se Ta Ta Ta Ta Se Se Se Se Se Se Ta Ta Ta Ta Se Se Se Se Se Se Ta Ta Ta Ta Se Se Se Se Se Se Ta Ta Ta Ta Se Se Se", "substrate_atoms": 132, "positions_from_the_learned_potential_A": [[-11.27, 2.17, 6.87], [-11.26, -0.0, 7.49], [-9.39, 1.08, 8.26], [-11.26, 0.0, 9.79], [-9.39, 1.08, 10.56], [-11.26, 2.17, 11.33], [-9.37, 1.11, 12.85], [-11.24, 2.19, 13.62], [-11.26, 0.01, 14.32], [-11.23, 2.17, 15.89], [-11.24, -0.0, 16.57], [-9.39, 1.09, 17.21], [-13.14, 5.42, 6.87], [-13.14, 3.25, 7.49], [-11.26, 4.33, 8.26], [-13.14, 3.25, 9.79], [-11.27, 4.33, 10.56], [-13.14, 5.42, 11.33], [-11.24, 4.34, 12.85], [-13.14, 5.39, 13.61], [-13.12, 3.23, 14.39], [-13.12, 5.36, 15.89], [-13.09, 3.2, 16.73], [-11.26, 4.35, 17.27], [-7.51, 2.17, 6.87], [-7.51, -0.0, 7.49], [-5.63, 1.08, 8.26], [-7.51, 0.0, 9.79], [-5.64, 1.08, 10.56], [-7.51, 2.17, 11.33], [-5.63, 1.08, 12.86], [-7.5, 2.19, 13.64], [-7.52, -0.0, 14.31], [-7.5, 2.24, 15.91], [-7.52, 0.06, 16.53], [-5.64, 1.05, 17.21], [-9.39, 5.42, 6.87], [-9.39, 3.25, 7.49], [-7.51, 4.33, 8.26], [-9.39, 3.25, 9.79], [-7.51, 4.33, 10.56], [-9.39, 5.42, 11.33], [-7.5, 4.34, 12.85], [-9.36, 5.41, 13.66], [-9.37, 3.26, 14.44], [-9.37, 5.4, 15.94], [-9.39, 3.27, 16.81], [-7.5, 4.21, 17.48], [-9.39, -1.08, 6.87], [-11.26, 6.5, 7.49], [-9.39, 7.58, 8.26], [-11.26, 6.5, 9.79], [-9.39, 7.58, 10.56], [-9.39, -1.08, 11.33], [-9.38, 7.57, 12.84], [-9.4, -1.08, 13.57], [-11.26, 6.5, 14.3], [-9.4, -1.06, 15.82], [-11.28, 6.51, 16.52], [-9.51, 7.67, 17.19], [-3.76, 2.17, 6.87], [-3.76, -0.0, 7.49], [-1.88, 1.08, 8.26], [-3.76, 0.0, 9.79], [-1.88, 1.08, 10.56], [-3.76, 2.17, 11.33], [-1.9, 1.1, 12.85], [-3.77, 2.18, 13.65], [-3.76, -0.01, 14.31], [-3.77, 2.21, 15.96], [-3.78, -0.04, 16.54], [-1.87, 1.03, 17.15], [-5.64, 5.42, 6.87], [-5.63, 3.25, 7.49], [-3.76, 4.33, 8.26], [-5.63, 3.25, 9.79], [-3.76, 4.33, 10.56], [-5.63, 5.42, 11.33], [-3.77, 4.34, 12.86], [-5.66, 5.42, 13.69], [-5.63, 3.26, 14.45], [-5.68, 5.4, 15.99], [-5.61, 3.28, 16.82], [-3.66, 4.39, 17.42], [-5.64, -1.08, 6.87], [-7.51, 6.5, 7.49], [-5.63, 7.58, 8.26], [-7.51, 6.5, 9.79], [-5.64, 7.58, 10.56], [-5.63, -1.08, 11.33], [-5.64, 7.57, 12.85], [-5.64, -1.13, 13.63], [-7.52, 6.49, 14.48], [-5.66, -1.12, 15.91], [-7.6, 6.49, 16.91], [-5.61, 7.56, 17.22], [-13.14, -1.08, 6.87], [-1.88, 9.75, 7.49], [-11.26, -2.17, 8.26], [-0.0, 0.0, 9.79], [-11.27, -2.17, 10.56], [-13.14, -1.08, 11.33], [-11.27, -2.18, 12.84], [-13.15, -1.07, 13.6], [-0.01, -0.0, 14.26], [-13.12, -1.08, 15.88], [-1.88, 9.72, 16.47], [-11.28, -2.17, 17.15], [-1.88, 5.42, 6.87], [-1.88, 3.25, 7.49], [-13.14, 1.08, 8.26], [-1.88, 3.25, 9.79], [-13.14, 1.08, 10.56], [-1.88, 5.42, 11.33], [-13.12, 1.1, 12.85], [-1.86, 5.41, 13.63], [-1.88, 3.24, 14.39], [-1.84, 5.37, 15.92], [-1.85, 3.21, 16.66], [-13.08, 1.07, 17.31], [-3.76, 8.67, 6.87], [-3.76, 6.5, 7.49], [-1.88, 7.58, 8.26], [-3.76, 6.5, 9.79], [-1.88, 7.58, 10.56], [-3.76, 8.67, 11.33], [-1.87, 7.57, 12.84], [-3.76, 8.67, 13.58], [-3.74, 6.5, 14.29], [-3.77, 8.65, 15.85], [-3.74, 6.49, 16.5], [-1.88, 7.59, 17.15], [-3.55, 9.2, 28.86], [-4.67, 5.6, 28.97], [-2.48, 3.06, 28.53], [-3.7, 0.86, 28.03], [-4.94, 7.47, 27.25], [-2.88, 5.41, 27.13], [-2.28, 2.27, 26.0], [-3.47, -0.01, 25.68], [-3.17, 7.29, 25.46], [-4.33, 3.82, 25.35], [-2.27, 2.18, 23.1], [-5.3, 8.35, 22.99], [-3.12, 5.92, 22.58], [-4.32, 3.68, 22.31], [-3.63, 0.54, 21.38], [-3.52, 8.21, 21.18], [-2.98, 4.99, 20.15], [-4.11, 2.71, 19.95], [-1.95, 0.31, 19.48], [-4.98, 6.62, 19.58], [-6.83, 8.39, 28.86], [-7.95, 4.79, 28.97], [-5.77, 2.25, 28.53], [-6.99, 0.05, 28.03], [-8.23, 6.66, 27.25], [-6.17, 4.6, 27.13], [-5.56, 1.46, 26.0], [-6.76, -0.82, 25.68], [-6.45, 6.48, 25.46], [-7.61, 3.01, 25.35], [-5.58, 1.35, 23.06], [-8.59, 7.54, 23.02], [-6.42, 5.08, 22.53], [-7.62, 2.85, 22.24], [-7.12, -0.34, 21.34], [-6.85, 7.4, 21.22], [-6.21, 4.17, 20.07], [-7.39, 1.88, 19.88], [-5.21, -0.42, 19.64], [-8.16, 5.9, 19.42], [-10.12, 7.57, 28.86], [-11.23, 3.97, 28.97], [-9.05, 1.44, 28.53], [-10.27, -0.76, 28.03], [-11.51, 5.84, 27.25], [-9.45, 3.79, 27.13], [-8.84, 0.65, 26.0], [-10.04, -1.63, 25.68], [-9.73, 5.66, 25.46], [-10.89, 2.19, 25.35], [-8.87, 0.56, 23.08], [-11.87, 6.76, 22.94], [-9.68, 4.29, 22.49], [-10.89, 2.06, 22.25], [-10.18, -1.07, 21.29], [-10.04, 6.61, 21.18], [-9.37, 3.46, 20.01], [-10.65, 1.19, 19.84], [-8.45, -1.34, 19.42], [-11.5, 4.96, 19.61], [-13.4, 6.76, 28.86], [-1.38, 6.41, 28.97], [-12.34, 0.63, 28.53], [-0.42, 1.68, 28.03], [-1.66, 8.28, 27.25], [-12.73, 2.97, 27.13], [-12.13, -0.16, 26.0], [-0.19, 0.81, 25.68], [-13.02, 4.85, 25.46], [-1.04, 4.63, 25.35], [-12.11, -0.26, 23.02], [-2.02, 9.19, 22.98], [-12.97, 3.47, 22.56], [-1.03, 4.49, 22.28], [-0.53, 1.31, 21.3], [-13.41, 5.77, 21.19], [-12.76, 2.58, 20.12], [-0.88, 3.58, 19.88], [-11.76, -2.1, 19.56], [-1.69, 7.36, 19.56]], "relaxed_positions_A": [[-11.27, 2.17, 6.87], [-11.26, -0.0, 7.49], [-9.39, 1.08, 8.26], [-11.26, 0.0, 9.79], [-9.39, 1.08, 10.56], [-11.26, 2.17, 11.33], [-9.36, 1.1, 12.86], [-11.23, 2.19, 13.62], [-11.24, 0.02, 14.32], [-11.21, 2.19, 15.89], [-11.21, 0.03, 16.59], [-9.38, 1.12, 17.24], [-13.14, 5.42, 6.87], [-13.14, 3.25, 7.49], [-11.26, 4.33, 8.26], [-13.14, 3.25, 9.79], [-11.27, 4.33, 10.56], [-13.14, 5.42, 11.33], [-11.23, 4.34, 12.86], [-13.12, 5.41, 13.62], [-13.11, 3.26, 14.38], [-13.1, 5.4, 15.9], [-13.08, 3.24, 16.7], [-11.26, 4.38, 17.3], [-7.51, 2.17, 6.87], [-7.51, -0.0, 7.49], [-5.63, 1.08, 8.26], [-7.51, 0.0, 9.79], [-5.64, 1.08, 10.56], [-7.51, 2.17, 11.33], [-5.62, 1.09, 12.87], [-7.49, 2.2, 13.63], [-7.49, 0.02, 14.3], [-7.5, 2.25, 15.91], [-7.5, 0.08, 16.54], [-5.64, 1.1, 17.2], [-9.39, 5.42, 6.87], [-9.39, 3.25, 7.49], [-7.51, 4.33, 8.26], [-9.39, 3.25, 9.79], [-7.51, 4.33, 10.56], [-9.39, 5.42, 11.33], [-7.49, 4.35, 12.86], [-9.35, 5.42, 13.64], [-9.36, 3.28, 14.43], [-9.37, 5.41, 15.92], [-9.38, 3.3, 16.8], [-7.48, 4.23, 17.48], [-9.39, -1.08, 6.87], [-11.26, 6.5, 7.49], [-9.39, 7.58, 8.26], [-11.26, 6.5, 9.79], [-9.39, 7.58, 10.56], [-9.39, -1.08, 11.33], [-9.36, 7.57, 12.85], [-9.37, -1.08, 13.58], [-11.24, 6.51, 14.32], [-9.37, -1.04, 15.84], [-11.25, 6.54, 16.57], [-9.46, 7.69, 17.17], [-3.76, 2.17, 6.87], [-3.76, -0.0, 7.49], [-1.88, 1.08, 8.26], [-3.76, 0.0, 9.79], [-1.88, 1.08, 10.56], [-3.76, 2.17, 11.33], [-1.88, 1.1, 12.86], [-3.75, 2.19, 13.66], [-3.75, 0.01, 14.34], [-3.75, 2.22, 15.97], [-3.76, -0.0, 16.61], [-1.84, 1.06, 17.17], [-5.64, 5.42, 6.87], [-5.63, 3.25, 7.49], [-3.76, 4.33, 8.26], [-5.63, 3.25, 9.79], [-3.76, 4.33, 10.56], [-5.63, 5.42, 11.33], [-3.75, 4.35, 12.87], [-5.63, 5.43, 13.67], [-5.62, 3.28, 14.43], [-5.65, 5.43, 15.97], [-5.61, 3.3, 16.77], [-3.67, 4.37, 17.36], [-5.64, -1.08, 6.87], [-7.51, 6.5, 7.49], [-5.63, 7.58, 8.26], [-7.51, 6.5, 9.79], [-5.64, 7.58, 10.56], [-5.63, -1.08, 11.33], [-5.63, 7.58, 12.86], [-5.62, -1.1, 13.64], [-7.5, 6.5, 14.46], [-5.64, -1.08, 15.92], [-7.57, 6.5, 16.85], [-5.62, 7.57, 17.25], [-13.14, -1.08, 6.87], [-1.88, 9.75, 7.49], [-11.26, -2.17, 8.26], [-0.0, 0.0, 9.79], [-11.27, -2.17, 10.56], [-13.14, -1.08, 11.33], [-11.25, -2.17, 12.85], [-13.13, -1.06, 13.62], [0.02, 0.01, 14.29], [-13.09, -1.05, 15.91], [-1.85, 9.76, 16.53], [-11.26, -2.13, 17.2], [-1.88, 5.42, 6.87], [-1.88, 3.25, 7.49], [-13.14, 1.08, 8.26], [-1.88, 3.25, 9.79], [-13.14, 1.08, 10.56], [-1.88, 5.42, 11.33], [-13.12, 1.11, 12.86], [-1.85, 5.43, 13.62], [-1.86, 3.27, 14.37], [-1.83, 5.4, 15.9], [-1.83, 3.25, 16.67], [-13.06, 1.11, 17.3], [-3.76, 8.67, 6.87], [-3.76, 6.5, 7.49], [-1.88, 7.58, 8.26], [-3.76, 6.5, 9.79], [-1.88, 7.58, 10.56], [-3.76, 8.67, 11.33], [-1.86, 7.59, 12.85], [-3.75, 8.67, 13.62], [-3.74, 6.51, 14.34], [-3.75, 8.67, 15.9], [-3.72, 6.51, 16.59], [-1.85, 7.61, 17.15], [-3.55, 9.18, 28.97], [-4.66, 5.59, 29.09], [-2.48, 3.05, 28.65], [-3.7, 0.85, 28.14], [-4.94, 7.46, 27.37], [-2.88, 5.4, 27.25], [-2.27, 2.26, 26.11], [-3.47, -0.02, 25.8], [-3.16, 7.28, 25.57], [-4.32, 3.8, 25.47], [-2.25, 2.15, 23.26], [-5.29, 8.34, 23.01], [-3.1, 5.89, 22.67], [-4.23, 3.63, 22.37], [-3.56, 0.57, 21.46], [-3.45, 8.19, 21.23], [-2.94, 4.96, 20.25], [-4.14, 2.73, 19.98], [-1.97, 0.24, 19.5], [-4.98, 6.56, 19.62], [-6.83, 8.37, 28.97], [-7.95, 4.77, 29.09], [-5.76, 2.24, 28.65], [-6.98, 0.04, 28.14], [-8.22, 6.64, 27.37], [-6.16, 4.58, 27.25], [-5.56, 1.45, 26.11], [-6.75, -0.83, 25.8], [-6.45, 6.46, 25.57], [-7.61, 2.99, 25.47], [-5.55, 1.33, 23.16], [-8.58, 7.54, 23.13], [-6.38, 5.0, 22.57], [-7.57, 2.76, 22.24], [-7.18, -0.39, 21.43], [-6.91, 7.29, 21.28], [-6.33, 4.13, 20.08], [-7.37, 1.79, 19.87], [-5.2, -0.47, 19.76], [-8.13, 5.95, 19.41], [-10.11, 7.56, 28.97], [-11.23, 3.96, 29.09], [-9.05, 1.42, 28.65], [-10.27, -0.78, 28.14], [-11.51, 5.83, 27.37], [-9.45, 3.77, 27.25], [-8.84, 0.63, 26.11], [-10.04, -1.65, 25.8], [-9.73, 5.65, 25.57], [-10.89, 2.18, 25.47], [-8.85, 0.57, 23.21], [-11.87, 6.74, 22.91], [-9.65, 4.2, 22.48], [-10.96, 1.96, 22.36], [-10.1, -0.98, 21.39], [-9.94, 6.6, 21.22], [-9.19, 3.5, 19.94], [-10.64, 1.23, 19.91], [-8.46, -1.4, 19.47], [-11.47, 4.87, 19.67], [-13.4, 6.75, 28.97], [-1.38, 6.4, 29.09], [-12.33, 0.61, 28.65], [-0.41, 1.66, 28.14], [-1.65, 8.27, 27.37], [-12.73, 2.96, 27.25], [-12.12, -0.18, 26.11], [-0.18, 0.79, 25.8], [-13.01, 4.84, 25.57], [-1.04, 4.62, 25.47], [-12.1, -0.3, 23.17], [-2.0, 9.17, 23.09], [-12.97, 3.43, 22.68], [-1.02, 4.44, 22.41], [-0.6, 1.22, 21.39], [-13.5, 5.64, 21.21], [-12.8, 2.53, 20.26], [-0.88, 3.51, 19.99], [-11.77, -2.13, 19.68], [-1.68, 7.3, 19.57]], "largest_force_eV_per_A": 0.055}, "run_times": ["structure search with the learned potential PET-MAD and D3 (212 atoms): 715 s on 16 vCPUs (AMD EPYC).", "r²SCAN+rVV10 relaxation of a slab in our DFT code, 3 runs (80 to 212 atoms): 107 to 1,436 s each on 16 vCPUs (AMD EPYC, Intel Xeon).", "r²SCAN+rVV10 single point of a slab in our DFT code (212 atoms): 486 s on 60 vCPUs (Intel Xeon).", "r²SCAN+rVV10 single point of a slab in our DFT code, 2 runs (80 to 132 atoms): 127 to 262 s each on 16 vCPUs (AMD EPYC, Intel Xeon)."]}